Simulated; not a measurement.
{"compound": "Re(C13H19)(CO)2", "formula": "C15H19O2Re", "g_per_mol": 417.5, "ligands_with_charges_guessed_from_their_bond_lengths": {"C13H19": "C=CCCc1c(C)c(C)c(C)[c-]1C, bound by 7 C", "CO": "[C-]#[O+], bound by 1 C"}, "crystal": "The start is a measured structure (at 173 K, Godoy et al., 2003, doi:10.1021/om030443m; COD 4062291). As it's used here, it's in P2_1/c and is made of molecules, with 4 C15H19O2Re in a primitive cell.", "method": "Plane-wave PAW DFT in VASP 6.6.1, at 520 eV, without spin–orbit coupling. rev-vdW-DF2 relaxed the crystal, with its cell and in its starting symmetry unless a mode at Γ proved clearly unstable, and the free molecule. r²SCAN-D4, r²SCAN+rVV10 and, in all but the dearest crystals, PBE0-D4 are single points on those structures. The compound is taken to stay this crystal and to evaporate whole: melting, other crystal forms, the loss of a ligand and decomposition weren't calculated, so a value doesn't show that it can be sublimed. Each molecule is in a cube that keeps it over 9 Å from its images, with a dipole correction. The crystal's k-mesh is 2×2×2 for its energies, in a primitive cell of 9.1×10.8×13.5 Å, and repeats over at least 10.5 Å for its relaxation. PBE0's exact exchange is cut off at 7 Å in both phases. No larger or smaller molecule was tried in the vapour. Its vibrations weren't calculated, so it has no vapour pressure, and the crystal's stability is untested.", "known_errors": ["In a check against measurements, rev-vdW-DF2 met our marks for enthalpies and temperatures, but missed our mark for changes between like compounds. They're mostly halides, carbonyls, cyclopentadienyls and β-diketonates, with no amide or alkoxide. Some vibrations, single points and gases' shapes were redone after its first scores.", "On 69 measured crystals the enthalpy's mean error was 13% in rev-vdW-DF2, 13% in r²SCAN-D4, 19% in r²SCAN+rVV10 and 11% in PBE0-D4, with biases of +8%, +3%, +17% and +3%. Part of that is the measurements', as two of one compound differ by 13% on average, in the 39 that have several. In rev-vdW-DF2 the change between 92 like pairs was off by 14 kJ/mol (81% of its mean size), with the right sign in 40 of the 53 changes of 10 kJ/mol or more.", "On 29, the kelvins at which a measured pressure is reached were off by 8%, 12%, 8% and 12%, in that order of methods, and the pressures by a mean 1.0, 1.6, 1.0 and 1.7 powers of ten. For the 16 metal-organics, hypothetical packings included, log10 of the calculated pressure over the measured one averaged +1.2, +1.9, +0.1 and +2.4, and 9 M(acac)3's entropies of sublimation were 12 to 20% too high, which r²SCAN+rVV10's high enthalpies offset.", "Hypothetical packings were off by 24% in 25 enthalpies and 15% in 6 temperatures, in rev-vdW-DF2. The worst temperature, ZrBr4's, was off by -44%.", "A second DFT program, our DFT code, repeated 44 early crystals' static energies on the same structures. It differed by a mean 1.5% in r²SCAN+rVV10, but was always lower in rev-vdW-DF2: by 4 to 7% for compounds with carbon, and by up to 18% for halides.", "In small crystals, 680 eV (six tested) or finer grids (five) moved the static energies by 0.6% at most. Another 3 Å on the least vacuum and the mesh's least repeat (eleven) moved them by up to 0.3%, or 2% in SbI3. A larger cell for the vibrations moved six crystals' entropies by up to 1.6%, and their lowest optical modes by up to 7%, but in 39 whose first cell had forces of over 0.04 eV/Å it moved the entropy by up to 6%, and in 17 of those a low mode by 10 to 58%. ", "For a random 30 early molecules of over 35 atoms, a longer search of the gas's shapes, from another seed, gained at most 0.6 kJ/mol (0.3% of the static energy). "], "spin": {"net_unpaired_electrons": "0", "about": "No other spin of the crystal's own molecule was calculated."}, "sublimation": [{"change": "Re(C13H19)(CO)2, crystal → Re(C13H19)(CO)2, gas", "static_energy_kJ_per_mol": {"rev-vdW-DF2": 120.2, "r²SCAN-D4": 109.5, "r²SCAN+rVV10": 126.7, "PBE0-D4": 105.0, "range": "21.7 kJ/mol, 19% of their mean size"}, "enthalpy_at_298_K_kJ_per_mol_guessed_as_2RT_less": {"rev-vdW-DF2": 115.3, "r²SCAN-D4": 104.6, "r²SCAN+rVV10": 121.7, "PBE0-D4": 100.1, "range": "21.6 kJ/mol, 20% of their mean size"}}], "parts_of_the_first_static_energy_kJ_per_mol": {"parting_the_rigid_molecules_in_rev-vdW-DF2": 122.7, "their_relaxing_in_the_gas_in_rev-vdW-DF2": -2.4, "the_D4_term_of_r²SCAN-D4": 66.5, "the_D4_term_of_PBE0-D4": 109.4}, "in_rev-vdW-DF2": {"mean_bonds_Å": {"measured": {"Re–C": 2.191}, "relaxed_crystal": {"Re–C": 2.203}, "gas": {"Re–C": 2.198}}, "crystal": {"density_g_per_cm3": 2.088, "short_contacts_between_molecules_Å": {"O···H": 2.38, "H···H": 2.16, "C···H": 2.76}, "space_group": "P2_1/c", "hall_symbol": "-P 2ybc", "cell_Å_and_degrees": [9.073, 13.534, 13.69, 90.0, 127.804, 90.0], "fractional_sites": "Re 0.1943 0.7592 0.3238; O 0.4798 0.6221 0.5389; O 0.3501 0.9367 0.5033; C 0.3668 0.6764 0.4597; C 0.2925 0.8678 0.4365; C 0.5058 0.7045 0.2664; C 0.3412 0.9223 0.2107; C 0.1787 0.5517 0.1732; C 0.9021 0.9066 0.0690; C 0.8395 0.6262 0.1929; C 0.8106 0.6775 0.0820; C 0.9467 0.7877 0.3207; C 0.9649 0.6840 0.3134; C 0.3114 0.7314 0.2167; C 0.2347 0.8294 0.1876; C 0.1613 0.6621 0.1733; C 0.0369 0.8222 0.1252; C 0.9932 0.7187 0.1197; H 0.5147 0.6982 0.1898; H 0.5475 0.6331 0.3147; H 0.6078 0.7607 0.3306; H 0.4856 0.9172 0.2962; H 0.2764 0.9864 0.2201; H 0.3480 0.9365 0.1342; H 0.2091 0.5307 0.1092; H 0.2925 0.5224 0.2652; H 0.0489 0.5144 0.1420; H 0.9673 0.9753 0.1215; H 0.7777 0.8931 0.0636; H 0.8537 0.9199 0.9739; H 0.7025 0.6116 0.1715; H 0.9026 0.5530 0.2059; H 0.7508 0.6241 0.0053; H 0.7081 0.7377 0.0473; H 0.9807 0.8187 0.4061; H 0.8399 0.8291 0.2373; H 0.0148 0.6408 0.3962"}, "gas": {"Re(C13H19)(CO)2": {"search": "The learned potential OrbMol-v2 relaxed 24 shaken starts, with any groups turned, and no other isomer tried. DFT relaxed the shape that it has in the crystal's start, and the potential's lowest. They ended within 0.3 kJ/mol.", "ligand_atoms_at_bonding_distance": "Re has 9 C", "dipole_D": 5.72, "structure_Å": "Re -0.365 -0.143 0.054; O -1.618 -2.173 -1.893; O -1.970 -1.424 2.366; C -1.185 -1.397 -1.120; C -1.384 -0.946 1.466; C 2.284 -2.252 -0.474; C 1.945 -0.978 2.441; C 1.772 0.014 -2.619; C 1.249 2.105 2.106; C -0.616 2.356 -1.792; C 0.700 2.646 -1.042; C -1.807 1.539 0.358; C -1.542 1.405 -1.037; C 1.806 -0.868 -0.164; C 1.676 -0.283 1.143; C 1.560 0.170 -1.143; C 1.353 1.112 0.991; C 1.243 1.380 -0.426; H 3.384 -2.270 -0.581; H 1.852 -2.625 -1.413; H 2.014 -2.960 0.321; H 1.336 -0.565 3.257; H 3.006 -0.867 2.724; H 1.727 -2.053 2.373; H 1.379 0.870 -3.181; H 2.851 -0.059 -2.839; H 1.293 -0.895 -3.012; H 0.864 1.641 3.025; H 0.585 2.945 1.855; H 2.240 2.532 2.337; H -1.146 3.304 -2.012; H -0.388 1.905 -2.770; H 1.436 3.104 -1.726; H 0.526 3.386 -0.246; H -2.785 1.252 0.747; H -1.331 2.345 0.927; H -2.349 1.006 -1.660"}}}, "run_times": ["r²SCAN single point on a molecule, to choose its spin, in VASP (37 atoms): 176 s on 16 vCPUs (AMD EPYC).", "rev-vdW-DF2 relaxation of a crystal and its cell in VASP (148 atoms): 2,126 s on 16 vCPUs (AMD EPYC).", "single points on a crystal, up to r²SCAN+rVV10, in VASP (148 atoms): 1,471 s on 16 vCPUs (AMD EPYC).", "single points on a crystal, up to PBE0, in VASP (148 atoms): 4,642 s on 32 vCPUs (AMD EPYC).", "rev-vdW-DF2 single point on a molecule in its crystal's shape, in VASP (37 atoms): 517 s on 16 vCPUs (AMD EPYC).", "a search of a molecule's shapes, with the learned potential OrbMol-v2 (37 atoms): 155 s on 8 vCPUs (AMD EPYC).", "rev-vdW-DF2 relaxation of a molecule in VASP, 2 runs (37 atoms): 1,028 to 1,978 s each on 16 vCPUs (AMD EPYC).", "single points on a molecule, up to r²SCAN+rVV10, in VASP (37 atoms): 685 s on 16 vCPUs (Intel Xeon).", "single points on a molecule, up to PBE0, in VASP (37 atoms): 1,007 s on 16 vCPUs (AMD EPYC)."]}